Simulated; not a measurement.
{"formula": "As2Se3", "space_group": "P2_1/c", "property": "a dopant's or impurity's charge states, levels and formation energy", "of": {"defect": "interstitial Ni"}, "series": ["Guests between the atoms in As2Se3 (P2_1/c)", "Ni between the atoms in different crystals"], "results": {"r²SCAN+rVV10": {"method": {"name": "r²SCAN+rVV10 supercell at one k-point, searched from several starting structures in PBEsol, corrected for its size, and set against HSE06's band edges, with the energies of the states that are stable or nearly so from a larger supercell of 120 atoms at four k-points", "program": "VASP 6.6.1 for the supercells and the alignment of the band edges, and our DFT code for the host's permittivities, gap in HSE06 and competing phases, with our own scripts for the search, the relaxations and the size correction", "known_error": "As it's run here, against 10 measured levels of interstitials (all in Si or Ge), this method was 0.08 eV off on average, or 7% of the gap (18% at worst), where guessing mid-gap is 27% off. Any that it didn't find in the gap (2) count as at its edge. That passed our mark. The tests of the method as it's run here weren't blind: the calculation, and our rules for which values count, were refined after results on those cases had been seen, though nothing was fitted to them. Formation energies were checked only for 8 interstitial 3d metals in Si, and were 0.43 eV (16%) from measured ones on average, and mostly too low.", "formation_energies": "They are VASP's, all raised by 0.03 eV, which is our DFT code's difference from it on single points at a charge of 0, each with its own elements. That is because VASP's PAW files here are lighter."}, "values": {"host_band_gap_in_HSE06_eV": 2.0, "stable_charges": [2, 1, 0, -2], "further_charges_may_be_stable": true, "transition_levels": [{"charges": "+2/+1", "above_valence_band_eV": 0.51, "below_conduction_band_eV": 1.49}, {"charges": "+1/0", "above_valence_band_eV": 0.73, "below_conduction_band_eV": 1.27}, {"charges": "0/-2", "above_valence_band_eV": 1.79, "below_conduction_band_eV": 0.21}], "formation_energy_with_fermi_level_at_valence_band_top_eV": {"+3": -0.01, "+2": -0.24, "+1": 0.27, "0": 1.0, "-1": 2.8, "-2": 4.58}, "formation_energy_with_fermi_level_in_mid_gap_eV": 1.0, "growth_for_these_energies": {"favours_the_defect": "most", "chemical_potentials_from_elements_at_0_K_eV": {"Ni": -0.76}, "in_equilibrium_with": ["solid NiAsSe from the Materials Project", "solid NiSe₂ from the Materials Project"]}, "unpaired_electrons": {"+2": 2, "+1": 1, "0": 0, "-2": 0}, "capture_of_a_carrier": {"check_of_the_relaxation_energy": {"method": "r²SCAN+rVV10 in VASP, on its own structures, corrected for each cell's size", "in_the_first_supercell_at_one_k_point_eV": 0.88, "in_120_atoms_with_four_k_points_eV": 0.86}, "charge_before": 1, "captures": "electron", "zero_phonon_line_eV": 1.26, "relaxation_energy_eV": 0.88, "mean_phonon_energy_meV": null, "huang_rhys_factor": null, "classical_barrier_to_nonradiative_capture_eV": null, "emission_peak_if_radiative_eV": null, "emission_width_at_300_K_eV": null}}, "bader_charges": {"method": "Bader's partition of r²SCAN+rVV10's density in our DFT code, on VASP's structures and spins, in units of e. They are usually much smaller than formal charges.", "by_the_cell's_charge": {"+2": {"guest": 0.7, "nearest_neighbours": [{"element": "Se", "count": 6, "mean_charge": -0.37, "in_the_perfect_crystal": -0.34}]}, "+1": {"guest": 0.49, "nearest_neighbours": [{"element": "Se", "count": 6, "mean_charge": -0.36, "in_the_perfect_crystal": -0.34}]}, "0": {"guest": 0.2, "nearest_neighbours": [{"element": "As", "count": 2, "mean_charge": 0.46, "in_the_perfect_crystal": 0.55}, {"element": "Se", "count": 3, "mean_charge": -0.35, "in_the_perfect_crystal": -0.36}]}, "−2": {"guest": 0.15, "nearest_neighbours": [{"element": "As", "count": 3, "mean_charge": 0.42, "in_the_perfect_crystal": 0.53}, {"element": "Se", "count": 3, "mean_charge": -0.39, "in_the_perfect_crystal": -0.38}]}}}, "second_code": {"method": "Our DFT code repeated the stable states in r²SCAN+rVV10 as single points on VASP's structures and spins, with its own PAW files and its own energies of the elements. It then searched each for a lower electronic state, with the spin free and the atoms held. The structures, the band edges, any change in a larger supercell and any hydrogen-like estimate are taken from the first calculation, so those aren't checked.", "levels_above_valence_band": {"(+2/+1)": {"VASP_eV": 0.51, "dft_eV": 0.54, "difference_as_percent_of_the_gap": 1.5}, "(+1/0)": {"VASP_eV": 0.73, "dft_eV": 0.77, "difference_as_percent_of_the_gap": 1.8}, "(0/−2)": {"VASP_eV": 1.79, "dft_eV": 1.81, "difference_as_percent_of_the_gap": 0.8}}, "formation_energy_from_the_elements_in_mid_gap": {"VASP_eV": 0.22, "dft_eV": 0.25, "difference_as_percent": 12.2}, "search_by_charge": {"+2": "It found no state more than 0.05 eV lower.", "+1": "It found no state more than 0.05 eV lower.", "0": "It found no state more than 0.05 eV lower.", "−2": "It found no state more than 0.05 eV lower."}}, "g0w0": {"method": "Our DFT code ran G₀W₀ from r²SCAN, without spin–orbit coupling, on the host's own cell, with a k-mesh of 4×2×2, and on the defect's closed shells, with the supercell's 60 sites and one k-point. A closed shell's quasiparticle gives the level with the atoms held, and our own code corrects that for the cell's size, taking its charge as a point. VASP's energy of the relaxation that follows is added where an electron leaves, and subtracted where one arrives. A level that takes several electrons at once is the mean of its steps. These levels weren't converged in the cell's size or checked against measurements, and a d or f level can depend strongly on the functional from which G₀W₀ starts.", "host's_gap_eV": 2.14, "levels": {"(+1/0)": {"r²SCAN+rVV10's_level_as_percent_of_HSE06's_gap": 37, "G₀W₀'s_level_above_its_valence_band_eV": 0.84, "as_percent_of_its_gap": 40, "steps": [{"from_charge": 0, "to_charge": 1, "G₀W₀'s_level_with_the_atoms_held_eV": 0.47, "r²SCAN+rVV10's_relaxation_energy_eV": 0.38, "change_in_a_larger_supercell_eV": -0.01}]}}}}, "HSE06": {"method": {"name": "HSE06 supercell at one k-point, with the atoms relaxed from where r²SCAN+rVV10 left them after a search in PBEsol, and also from where the other hybrid did, and corrected for its size, with r²SCAN+rVV10's changes of energy in a larger supercell of 120 atoms at four k-points", "program": "Our DFT code, after the semilocal runs in VASP 6.6.1, with our own scripts for the search, the relaxations and the size correction", "known_error": "As it's run here, against 9 measured levels of interstitials (all in Si or Ge), this method was 0.13 eV off on average, or 12% of the gap (28% at worst), where guessing mid-gap is 26% off. Any that it didn't find in the gap (2) count as at its edge. That missed our pass mark, since it lacked over a fifth of the levels. It gave no value for 1 more. The tests of the method as it's run here weren't blind: the calculation, and our rules for which values count, were refined after results on those cases had been seen, though nothing was fitted to them."}, "values": {"host_band_gap_eV": 2.04, "stable_charges": [2, 1, 0, -2], "further_charges_may_be_stable": true, "transition_levels": [{"charges": "+2/+1", "above_valence_band_eV": 0.53, "below_conduction_band_eV": 1.51}, {"charges": "+1/0", "above_valence_band_eV": 1.37, "below_conduction_band_eV": 0.66}, {"charges": "0/-2", "above_valence_band_eV": 1.96, "below_conduction_band_eV": 0.08}], "capture_of_a_carrier": {"check_of_the_relaxation_energy": {"method": "r²SCAN+rVV10 in VASP, on its own structures, corrected for each cell's size", "in_the_first_supercell_at_one_k_point_eV": 0.38, "in_120_atoms_with_four_k_points_eV": 0.38}, "charge_before": 0, "captures": "hole", "zero_phonon_line_eV": 1.37, "relaxation_energy_eV": 0.69, "mean_phonon_energy_meV": null, "huang_rhys_factor": null, "classical_barrier_to_nonradiative_capture_eV": null, "emission_peak_if_radiative_eV": 0.69, "emission_width_at_300_K_eV": null}}}, "DD-RSH-CAM": {"method": {"name": "DD-RSH-CAM supercell at one k-point, with the atoms relaxed from where r²SCAN+rVV10 left them after a search in PBEsol, and also from where the other hybrid did, and corrected for its size, with r²SCAN+rVV10's changes of energy in a larger supercell of 120 atoms at four k-points", "program": "Our DFT code, after the semilocal runs in VASP 6.6.1, with our own scripts for the search, the relaxations and the size correction", "known_error": "As it's run here, against 9 measured levels of interstitials (all in Si or Ge), this method was 0.23 eV off on average, or 20% of the gap (54% at worst), and mostly too high, where guessing mid-gap is 26% off. Any that it didn't find in the gap (2) count as at its edge. That missed our pass mark, since it lacked over a fifth of the levels. It gave no value for 1 more. The tests of the method as it's run here weren't blind: the calculation, and our rules for which values count, were refined after results on those cases had been seen, though nothing was fitted to them."}, "values": {"host_band_gap_eV": 2.16, "stable_charges": null, "transition_levels": [{"charges": "+2/+1", "above_valence_band_eV": 1.58, "below_conduction_band_eV": 0.58}, {"charges": "+1/-2", "above_valence_band_eV": null, "below_conduction_band_eV": null}]}}}, "agreement": "The functionals r²SCAN+rVV10 and HSE06 agree that this defect can turn positive (a donor level) or negative (an acceptor level), and that it is stable at a charge of +2, +1, 0 and −2. A level counts here however deep it is, and needn't dope the crystal. Further charges may be stable in each. The defect has no settled list of charges in DD-RSH-CAM. Of the levels that can be compared, (+2/+1) differs most: r²SCAN+rVV10, HSE06 and DD-RSH-CAM put it 26%, 26% and 73% of the way up their gaps, and differ by 47% of the gap. Levels that aren't settled in DD-RSH-CAM are left out of this comparison, and may differ more. These results aren't independent: the hybrids start from r²SCAN+rVV10's structures and spins, or from each other's, and try no other charge, and r²SCAN+rVV10 takes HSE06's band edges. At a charge of −2 the two hybrids ended in different structures. Each tried the other's only where its notes say so, and no value of r²SCAN+rVV10's comes from either. At a charge of 0 their spins differ, with a net moment of 0 μB in r²SCAN+rVV10, 0 μB in HSE06 and 2 μB in DD-RSH-CAM. At a charge of −2 their spins differ, with a net moment of 0 μB in r²SCAN+rVV10, 0 μB in HSE06 and 2 μB in DD-RSH-CAM.", "formation_energy_from_the_elements_in_mid_gap": {"about": "The guest comes from its element at 0 K, and any atom that it replaces returns to its own, so no compound limits their chemical potentials. The Fermi level is in the middle of HSE06's gap, and each method has its own lowest charge there. The elements have r²SCAN's structures and magnetic orders in each method, but for weak moments and moves worth under 0.05 eV, and any change that r²SCAN found in a larger supercell is added in each. Unless it's noted otherwise, the r²SCAN and rev-vdW-DF2 values are VASP's, shifted by our DFT code's difference from it on single points in r²SCAN. The HSE06 value comes from the same code and supercells as its levels, with no dispersion forces. The rev-vdW-DF2 value comes from single points in VASP on r²SCAN's structures and spins, at each charge within 0.5 eV of the lowest in r²SCAN. HSE06's and rev-vdW-DF2's formation energies haven't been checked against measurements. The charge in mid-gap is 0 in r²SCAN+rVV10, +1 in HSE06, 0 in rev-vdW-DF2. HSE06's value rests on elemental Ni, and a hybrid is poorly suited to a magnetic metal.", "r²SCAN+rVV10": {"program": "VASP, shifted towards our DFT code", "charge": 0, "energy_eV": 0.25}, "HSE06": {"program": "our DFT code", "charge": 1, "energy_eV": -0.13, "by_charge_with_fermi_level_at_valence_band_top_eV": {"+2": -1.67, "+1": -1.15, "0": 0.23, "−2": 4.15}}, "rev-vdW-DF2": {"program": "VASP, shifted towards our DFT code", "charge": 0, "energy_eV": 0.17}, "agreement": {"on_the_sign": "they disagree", "spread_eV": 0.38, "spread_as_percent_of_the_mean_size": 207}}, "explaining_quantities": {"about": "These are for the first supercell, and the charges that came out stable, except those whose energy is only an estimate. Each functional relaxes from the last one's structure, and stops once it's predicted to gain under 8 meV more (16 in r²SCAN, after its first step), so distances may be a few hundredths of an Å off its own minimum, or still the last one's. One k-point can split bonds that should be equal, by as much as 6% for a soft centre in a narrow gap, and so a splitting of that size doesn't show a real distortion. A guest's move off its site may be false too. Orbitals are Kohn–Sham ones at the supercell's one k-point, which misses the band edges, and count from that functional's own valence-band top with no correction for the cell's charge, so they aren't transition levels. The nearest atoms needn't all be bonded.", "host_band_edges_on_r²SCAN+rVV10's_structure_with_the_mean_potentials_aligned": {"r²SCAN+rVV10": {"valence_band_top_eV": 0.0, "conduction_band_bottom_eV": 1.48}, "HSE06": {"valence_band_top_eV": -0.25, "conduction_band_bottom_eV": 1.75}}, "host_static_permittivity_in_r²SCAN_principal_values": [7.4, 12.0, 14.9], "r²SCAN+rVV10": {"moments_and_shares": "within VASP's atomic spheres", "by_charge": {"+2": {"nearest_atoms_Å": {"Se": [2.51, 2.51, 2.52, 2.52, 2.73, 2.74]}, "largest_move_of_a_host_atom_Å": 0.2, "the_cell's_moment_μB": 2, "moment_on_the_guest_μB": 1.28, "highest_filled_orbital": {"eV": -0.09, "percent_on_the_guest": 14}, "lowest_empty_orbital": {"eV": 0.59, "percent_on_the_guest": 70}}, "+1": {"nearest_atoms_Å": {"Se": [2.44, 2.44, 2.48, 2.48, 2.85, 2.85]}, "largest_move_of_a_host_atom_Å": 0.23, "the_cell's_moment_μB": 1, "moment_on_the_guest_μB": 0.77, "highest_filled_orbital": {"eV": 0.65, "percent_on_the_guest": 76}, "lowest_empty_orbital": {"eV": 1.47, "percent_on_the_guest": 44}}, "0": {"nearest_atoms_Å": {"Se": [2.31, 2.31, 2.36], "As": [2.33, 2.33]}, "largest_move_of_a_host_atom_Å": 0.21, "the_cell's_moment_μB": 0, "highest_filled_orbital": {"eV": 0.26, "percent_on_the_guest": 50}, "lowest_empty_orbital": {"eV": 1.56, "percent_on_the_guest": 5}}, "-2": {"nearest_atoms_Å": {"As": [2.28, 2.31, 2.69], "Se": [2.32, 2.4, 2.44]}, "largest_move_of_a_host_atom_Å": 0.37, "the_cell's_moment_μB": 0, "highest_filled_orbital": {"eV": 1.0, "percent_on_the_guest": 7}, "lowest_empty_orbital": {"eV": 1.5, "percent_on_the_guest": 2}}}}, "HSE06": {"moments_and_shares": "Hirshfeld's and Voronoi's, in our DFT code", "by_charge": {"+2": {"nearest_atoms_Å": {"Se": [2.53, 2.53, 2.55, 2.55, 2.74, 2.75]}, "largest_move_of_a_host_atom_Å": 0.2, "the_cell's_moment_μB": 2, "moment_on_the_guest_μB": 1.49, "highest_filled_orbital": {"eV": -0.2, "percent_on_the_guest": 2}, "lowest_empty_orbital": {"eV": 1.62, "percent_on_the_guest": 55}}, "+1": {"nearest_atoms_Å": {"Se": [2.48, 2.48, 2.53, 2.53, 2.87, 2.87]}, "largest_move_of_a_host_atom_Å": 0.21, "the_cell's_moment_μB": 1, "moment_on_the_guest_μB": 0.88, "highest_filled_orbital": {"eV": 0.21, "percent_on_the_guest": 50}, "lowest_empty_orbital": {"eV": 2.12, "percent_on_the_guest": 1}}, "0": {"nearest_atoms_Å": {"As": [2.29, 2.33], "Se": [2.31, 2.35, 2.35]}, "largest_move_of_a_host_atom_Å": 0.18, "the_cell's_moment_μB": 0, "highest_filled_orbital": {"eV": 0.25, "percent_on_the_guest": 31}, "lowest_empty_orbital": {"eV": 2.15, "percent_on_the_guest": 3}}, "-2": {"nearest_atoms_Å": {"As": [2.22, 2.3], "Se": [2.34, 2.38, 2.39]}, "largest_move_of_a_host_atom_Å": 0.44, "the_cell's_moment_μB": 0, "highest_filled_orbital": {"eV": 1.31, "percent_on_the_guest": 4}, "lowest_empty_orbital": {"eV": 2.08, "percent_on_the_guest": 1}}}}, "DD-RSH-CAM": {"moments_and_shares": "Hirshfeld's and Voronoi's, in our DFT code", "by_charge": {"+2": {"is_settled": false, "nearest_atoms_Å": {"Se": [2.58, 2.58, 2.6, 2.6, 2.78, 2.78]}, "largest_move_of_a_host_atom_Å": 0.2, "the_cell's_moment_μB": 2, "moment_on_the_guest_μB": 1.79, "highest_filled_orbital": {"eV": -0.23, "percent_on_the_guest": 1}, "lowest_empty_orbital": {"eV": 2.18, "percent_on_the_guest": 2}}, "+1": {"is_settled": false, "nearest_atoms_Å": {"Se": [2.55, 2.55, 2.6, 2.6, 2.88, 2.88]}, "largest_move_of_a_host_atom_Å": 0.16, "the_cell's_moment_μB": 1, "moment_on_the_guest_μB": 0.97, "highest_filled_orbital": {"eV": -0.01, "percent_on_the_guest": 33}, "lowest_empty_orbital": {"eV": 2.26, "percent_on_the_guest": 1}}, "-2": {"is_settled": false, "nearest_atoms_Å": {"As": [2.43, 2.62], "Se": [2.44, 2.48, 2.59]}, "largest_move_of_a_host_atom_Å": 0.75, "the_cell's_moment_μB": 2, "moment_on_the_guest_μB": 1.74, "highest_filled_orbital": {"eV": 1.31, "percent_on_the_guest": 3}, "lowest_empty_orbital": {"eV": 2.13, "percent_on_the_guest": 2}}}}}, "structure": {"host": {"relaxed_in": "r²SCAN+rVV10", "relaxed_by": "our DFT code", "cell": {"a": 4.322, "b": 9.996, "c": 12.807, "beta": 109.2}, "sites": [["As", "4e", 0.108, 0.1757, 0.4892], ["As", "4e", 0.3747, 0.1973, 0.7645], ["Se", "4e", 0.1281, 0.6193, 0.5974], ["Se", "4e", 0.3178, 0.0911, 0.3468], ["Se", "4e", 0.4401, 0.702, 0.3782]], "starting_structure": "a measured one from the Crystallography Open Database"}, "defect_in_r²SCAN+rVV10": {"supercell_vectors_Å": [[0.0, 9.996, 0.0], [0.104, 0.0, 12.094], [12.967, 0.0, 0.006]], "the_16_nearest_atoms_from_the_guest_by_charge_Å": {"+2": [["Se", 1.86, 1.12, -1.27], ["Se", -1.87, -1.12, 1.26], ["Se", -0.17, 2.07, 1.44], ["Se", 0.16, -2.06, -1.44], ["Se", 2.21, -1.18, 1.08], ["Se", -2.22, 1.18, -1.09], ["As", -0.33, -2.06, 2.96], ["As", 0.32, 2.06, -2.96], ["As", 1.64, -3.31, 0.14], ["As", -1.65, 3.31, -0.15], ["As", 2.61, 3.18, -0.13], ["As", -2.62, -3.17, 0.12], ["Se", 0.16, -4.15, 1.88], ["Se", -0.17, 4.15, -1.88], ["As", 1.75, -2.96, -3.23], ["As", -1.76, 2.96, 3.23]], "+1": [["Se", 1.82, 1.09, -1.21], ["Se", -1.81, -1.09, 1.21], ["Se", -0.22, 2.04, 1.39], ["Se", 0.23, -2.04, -1.39], ["Se", -2.3, 1.18, -1.19], ["Se", 2.3, -1.18, 1.19], ["As", 0.29, 2.0, -2.94], ["As", -0.29, -2.01, 2.94], ["As", -1.69, 3.28, -0.19], ["As", 1.7, -3.28, 0.19], ["As", 2.57, 3.17, -0.12], ["As", -2.57, -3.17, 0.12], ["Se", -0.17, 4.13, -1.9], ["Se", 0.18, -4.13, 1.9], ["As", -1.74, 2.97, 3.2], ["As", 1.74, -2.98, -3.2]], "0": [["Se", -0.58, 0.05, 2.23], ["Se", -0.46, 1.99, -1.07], ["As", 2.13, -0.83, 0.42], ["As", -2.18, -0.69, 0.44], ["Se", -0.73, -1.76, -1.4], ["Se", 1.58, -2.96, 1.45], ["As", 2.19, -0.56, -2.94], ["As", -2.13, -0.54, -2.99], ["As", 0.1, -2.11, 3.17], ["As", 1.23, 2.93, -2.66], ["Se", -2.6, -2.91, 1.43], ["Se", 1.99, 3.18, 1.81], ["Se", 3.57, -1.78, -1.32], ["As", -0.92, 4.12, 0.1], ["Se", 3.69, -0.01, 2.1], ["Se", -2.34, 3.14, 1.81]], "-2": [["As", 2.09, -0.83, -0.42], ["As", -2.18, -0.59, -0.46], ["Se", -0.59, 0.15, -2.24], ["Se", -0.44, 1.76, 1.58], ["Se", -0.75, -1.96, 1.25], ["As", 1.0, 2.5, -0.11], ["Se", 1.47, -2.92, -1.57], ["As", 2.16, -0.95, 2.93], ["As", -2.15, -0.95, 2.96], ["As", -0.06, -2.15, -3.2], ["As", -3.1, 2.73, -0.08], ["Se", -2.7, -2.79, -1.47], ["Se", 3.62, 0.09, -2.12], ["Se", -0.38, 3.85, -1.73], ["Se", 3.56, -1.97, 1.24], ["Se", 3.79, 1.96, 1.59]]}}}, "notes": {"on all the methods": ["Charges from +4 to −2 were calculated, in a supercell of 60 atoms whose images lie 10.0 Å apart. There, at one mean-value k-point, away from Γ, VASP relaxed 185 defect structures with PBEsol, and then, with r²SCAN+rVV10, the best at each charge that the defect held. A relaxation stops, often at its first step in the second functional, once it is predicted to gain under 4 meV more in the first or 8 meV in the second (16 after its first step), and that gain is counted. One that runs out of steps may have up to 50 meV left. The size correction (after Kumagai and Oba) uses a static permittivity of 7.4 to 14.9 by axis. Of the structures in PBEsol, 72 began from random places, at charges of +3, +2, +1, 0, −1 and −2, and twelve of these came to no usable end. Where PBEsol left other forms near the best there, the lowest few were relaxed in r²SCAN+rVV10 too. Last, six in PBEsol began from the best structure of a nearby charge. That stage, with its finds carried to nearby charges, lowered the first supercell's own state by 0.34 eV at −1 and 0.30 eV at −2. Since the first supercell's size can decide between close structures, one more of them, at a charge of −2, was relaxed in r²SCAN+rVV10 in a larger one too. No clearly lower state came of that.", "Only its likeliest places and some random ones were calculated, so a lower one may have been missed.", "A guest that takes a host atom's site, and leaves that atom between the others, can count as this defect too, but the search often misses such forms. The values aren't compared with those of the two as separate defects, which may cost less.", "Only the nearest neighbours are listed, so longer bonds may be left out.", "Every value leaves out spin–orbit coupling, which in r²SCAN+rVV10 hardly changes the host's gap.", "The host was relaxed with its symmetry kept. On a coarser k-mesh that both codes took, VASP's gap with the supercell's PAW files differs from our DFT code's in HSE06 by −0.006 eV (−0.3%), and in DD-RSH-CAM by +0.011 eV (+0.5%).", "DD-RSH-CAM's share of exact exchange comes from the electronic permittivity in r²SCAN, and wasn't made self-consistent. Fitted to the screening in the random-phase approximation on r²SCAN's bands, its inverse range is 1.20 Å⁻¹.", "The search can still miss a lower structure. In 91 settled defects of a random sample, twelve further random starting structures at each charge that they held lowered the least energy at some Fermi level by over 0.1 eV in 11, in r²SCAN's first supercell. The median of those falls was 0.4 eV (17% of the gap), and the largest 1.9 eV. Counting unstable charges too, 27 of 424 states fell by over 0.1 eV. This record's values include no such further random structures.", "At a charge of −1 and −2, the stage with random starts replaced the search's earlier state, for a gain of under 0.5 eV. That earlier state may not have gone on to any larger supercell or hybrid, where it could be the lower. ", "To scale any error here, 0.1 eV is 5% of this crystal's gap in HSE06. The tests and other runs of ours that the methods' notes cite mostly used earlier builds of the programs."], "on r²SCAN+rVV10": ["Aligned by the mean electrostatic potential, HSE06's valence-band top lies 0.25 eV below r²SCAN+rVV10's, and its conduction-band bottom 0.26 eV above r²SCAN+rVV10's, whose gap is 1.48 eV with the supercell's settings. Unless it is said below, a deep level stays put while those edges move, so its depth changes by that edge's shift.", "With r²SCAN+rVV10, VASP also relaxed the states that are stable or nearly so in a larger supercell, of 120 atoms whose images lie 15.7 Å apart, and corrected them likewise. That changed their energies by +0.09 eV at +3, +0.04 eV at +2, 0.00 eV at +1, −0.01 eV at 0, −0.02 eV at −1 and −0.03 eV at −2. In that cell they and the perfect crystal were last relaxed with four k-points in place of one, which by itself changed their energies by up to 0.01 eV. The results include those changes, while the structures and the relaxation that follows a capture are the first cell's. Any other charge takes the change of the nearest one that was repeated. Counting from the valence-band top, the first cell alone gave (+2/+1) at 0.55 eV; (+1/0) at 0.74 eV; (0/−2) at 1.80 eV.", "The level (0/−2) takes more than one electron at once, but there the charge −1 lies 0.01 eV higher, so near that a negative U isn't shown.", "At a charge of +2, with two unpaired electrons and 72% of the atoms' spin on one Ni, it has 6 Se at 2.51 to 2.74 Å. At a charge of +1, with one unpaired electron and 77% of the atoms' spin on one Ni, it has 6 Se at 2.44 to 2.85 Å. At a charge of 0, it has 3 Se at 2.31 to 2.36 Å and 2 As at 2.33 Å. At a charge of −2, it has 3 As at 2.28 to 2.69 Å and 3 Se at 2.32 to 2.44 Å.", "From its element at 0 K, whatever else that would form, it costs 0.76 eV less.", "At a charge of +1 the defect can capture an electron from the conduction-band bottom, which frees 1.26 eV. The atoms then rearrange, by 30.3 amu^½ Å in mass-weighted distance, and give 0.88 eV to phonons, so the emission peaks at 0.39 eV. Of that relaxation, 0.03 eV is the correction for the cell's size, mostly for the ions' polarisation beyond it. The motion and its forces are only those within the cell. An atom moves by 1.5 Å or more, even to the nearest copy of the final structure. Any error in HSE06's gap passes into these energies. So this capture's relaxation probably includes a step from one well to another, which one pair of parabolas doesn't describe, and no phonon energy, Huang–Rhys factor, barrier or width is given. This isn't the light of a transition within Ni's own d or f shells, which wasn't calculated. By these energies so much of what the capture frees goes to phonons that it would hardly give light, so its peak is only for information. In our tests of an earlier version of this method in GaN, emission peaks were 0.15 to 0.9 eV too low, or 4 to 26% of its gap.", "At a charge of +4 and −2 at least one starting structure didn't settle, or moved atoms too far out for this cell, and is left out. Where Ni has a partly filled d or f shell, its levels are less sure, since r²SCAN misplaces such a shell. That near the conduction-band bottom, and at so high a charge, (0/−2) may not lie in the gap at all, given the error of the correction for the cell's size.", "With the Fermi level at the valence-band top, the formation energy is 1.15 eV at a charge of +4. By these runs that charge is never stable, and in a larger cell the defect may not keep it.", "With the Fermi level less than 0.12 eV above the valence-band top its energy is below zero, so it would form until it had pushed the Fermi level back.", "The level (0/−2) lies inside r²SCAN's own conduction band, and would leave the gap if it moved with that edge to HSE06's. The charge +1 is stable by only 0.11 eV, which is within this method's error, so it may not be stable at all.", "The chemical potentials rest on energies at 0 K in r²SCAN+rVV10, by our DFT code, of the elements, the host and any competing phases, each relaxed within its symmetry and searched for lower magnetic states in small cells. Those phases were picked from lists of known and predicted crystals by earlier calculations and learned potentials' estimates, so one may have been missed. Unmeasured cells that seem to be only the host with a little of the guest weren't counted."], "on HSE06": ["Our DFT code then relaxed the perfect cell and ten of the defect's structures in HSE06, on the same lattice but without dispersion forces. The perfect cell's atoms moved by up to 0.03 Å, which gained 0.11 eV, and the defect's structures were given the same moves beforehand. The valence-band top and the gap of 2.04 eV are HSE06's by our DFT code for the crystal's own cell, whose atoms were relaxed likewise, but on a k-mesh and with its symmetry kept. That widened the gap by 0.04 eV.", "At each structure's end our DFT code searched for a lower electronic state, with the net spin free. The atoms were held in that search, so it can miss a state that is lower only once they have moved. At a charge of +4 it found a state 0.34 eV lower, with a net moment of 0.0 μB, which isn't counted, since a carrier is in a band or a wide orbital there, which gains too much by exchange with itself in so small a cell.", "At a charge of 0 the defect was also relaxed from the structure and spin that it has in DD-RSH-CAM, which gave no clearly lower state that it holds tightly. At a charge of −1 the defect was also relaxed from the structure and spin that it has in DD-RSH-CAM, which gave no clearly lower state that it holds tightly.", "With r²SCAN+rVV10, VASP also relaxed the states that are stable or nearly so in a larger supercell, of 120 atoms whose images lie 15.7 Å apart, and corrected them likewise. That changed their energies by +0.09 eV at +3, +0.04 eV at +2, 0.00 eV at +1, −0.01 eV at 0, −0.02 eV at −1 and −0.03 eV at −2. In that cell they and the perfect crystal were last relaxed with four k-points in place of one, which by itself changed their energies by up to 0.01 eV. HSE06 wasn't run in that cell, and its energies at those charges are given the same changes. Any other charge takes the change of the nearest one that was repeated.", "As the Fermi level rises through the gap, the defect's charge goes from +2 to +1, then 0, then −2. (+2/+1) lies 0.53 eV above the valence-band top and 1.51 eV below the conduction-band bottom. (+1/0) lies 1.37 eV above the valence-band top and 0.66 eV below the conduction-band bottom. (0/−2) lies 1.96 eV above the valence-band top and 0.08 eV below the conduction-band bottom. It takes more than one electron at once, but there the charge −1 lies 0.03 eV higher, so near that a negative U isn't shown.", "Counting from the valence-band top, the study from r²SCAN+rVV10's energies, in HSE06's gap of 2.00 eV on r²SCAN's structure, has (+2/+1) at 0.51 eV; (+1/0) at 0.73 eV; (0/−2) at 1.79 eV.", "At a charge of +2, with two unpaired electrons and 74% of the atoms' spin on one Ni, it has 6 Se at 2.53 to 2.75 Å. At a charge of +1, with one unpaired electron and 83% of the atoms' spin on one Ni, it has 6 Se at 2.48 to 2.87 Å. At a charge of 0, it has 2 As at 2.29 to 2.33 Å and 3 Se at 2.31 to 2.35 Å. At a charge of −2, it has 2 As at 2.22 to 2.30 Å and 3 Se at 2.34 to 2.39 Å.", "The defect's own relaxation in HSE06 gained 0.04 eV at +4, 0.04 eV at +3, 0.01 eV at +2, 0.03 eV at +1, 0.02 eV at 0, 0.03 eV at −1 and 0.09 eV at −2.", "At a charge of 0 the defect can capture a hole from the valence-band top, which frees 1.37 eV. The atoms then rearrange, by 30.2 amu^½ Å in mass-weighted distance, and give 0.69 eV to phonons, so the emission peaks at 0.69 eV. Of that relaxation, 0.05 eV is the correction for the cell's size, mostly for the ions' polarisation beyond it. The motion and its forces are only those within the cell. An atom moves by 1.5 Å or more, even to the nearest copy of the final structure. Any error in HSE06's gap passes into these energies. So this capture's relaxation probably includes a step from one well to another, which one pair of parabolas doesn't describe, and no phonon energy, Huang–Rhys factor, barrier or width is given. This isn't the light of a transition within Ni's own d or f shells, which wasn't calculated. This hybrid's light, as it's calculated here, wasn't checked against measurement.", "At a charge of +4 and −2 at least one starting structure didn't settle, or moved atoms too far out for this cell, and is left out. Where Ni has a partly filled d or f shell, its levels are less sure, since its starting structures and spins come from semilocal functionals, and a hybrid too can misplace such a shell. That near the conduction-band bottom, and at so high a charge, (0/−2) may not lie in the gap at all, given the error of the correction for the cell's size."], "on DD-RSH-CAM": ["Our DFT code then relaxed the perfect cell and eleven of the defect's structures in DD-RSH-CAM, on the same lattice but without dispersion forces. The perfect cell's atoms moved by up to 0.03 Å, which gained 0.12 eV, and the defect's structures were given the same moves beforehand. The valence-band top and the gap of 2.16 eV are DD-RSH-CAM's by our DFT code for the crystal's own cell, whose atoms were relaxed likewise, but on a k-mesh and with its symmetry kept. That widened the gap by 0.04 eV. DD-RSH-CAM's share of exact exchange falls from 100% at short range to 11% at long range, which is the inverse of the crystal's electronic permittivity, and is half way between at 0.4 Å.", "At a charge of −1 the relaxation missed a lower structure, that of the next charge, so its levels aren't settled.", "A carrier is widely spread in the hybrid. Such an electron's level is less sure, and for interstitial 3d metals in Si has come out too shallow. The levels beside a charge of −2 aren't settled.", "At each structure's end our DFT code searched for a lower electronic state, with the net spin free. The atoms were held in that search, so it can miss a state that is lower only once they have moved. At a charge of 0 the state that counts is that search's, with two unpaired electrons, and lies 1.10 eV below the state with no net spin from which the search began, which is part of its gain on relaxing. At a charge of −2 the state that counts is that search's, with two unpaired electrons, and lies 1.54 eV below the state with no net spin from which the search began, which is part of its gain on relaxing.", "At a charge of 0 the defect was also relaxed from the structure and spin that it has in HSE06, which gave no clearly lower state that it holds tightly. At a charge of −1 the defect was also relaxed from the structure and spin that it has in HSE06, which didn't finish soundly. At a charge of −2 the defect was also relaxed from the structure and spin that it has in HSE06, which gave no clearly lower state that it holds tightly.", "With r²SCAN+rVV10, VASP also relaxed the states that are stable or nearly so in a larger supercell, of 120 atoms whose images lie 15.7 Å apart, and corrected them likewise. That changed their energies by +0.09 eV at +3, +0.04 eV at +2, 0.00 eV at +1, −0.01 eV at 0, −0.02 eV at −1 and −0.03 eV at −2. In that cell they and the perfect crystal were last relaxed with four k-points in place of one, which by itself changed their energies by up to 0.01 eV. DD-RSH-CAM wasn't run in that cell, and its energies at those charges are given the same changes. Any other charge takes the change of the nearest one that was repeated.", "As the Fermi level rises through the gap, the defect's charge seems to go from +2 to +1, then −2. (+2/+1) lies 1.58 eV above the valence-band top and 0.58 eV below the conduction-band bottom. (+1/−2) isn't settled, and came out 1.78 eV above the valence-band top and 0.38 eV below the conduction-band bottom. It takes more than one electron at once (negative U), and there the charge 0 lies 0.02 eV higher and −1 lies 0.36 eV higher.", "Counting from the valence-band top, the study from r²SCAN+rVV10's energies, in HSE06's gap of 2.0 eV, has (+2/+1) at 0.51 eV; (+1/0) at 0.73 eV; (0/−2) at 1.79 eV. That puts (+2/+1) 1.49 eV, (+1/0) 1.26 eV and (0/−2) 0.21 eV below HSE06's conduction-band bottom.", "At a charge of +2, with two unpaired electrons and 90% of the atoms' spin on one Ni, it has 6 Se at 2.58 to 2.78 Å. At a charge of +1, with one unpaired electron and 91% of the atoms' spin on one Ni, it has 6 Se at 2.55 to 2.88 Å. At a charge of −2, with two unpaired electrons and 86% of the atoms' spin on one Ni, it has 2 As at 2.43 to 2.62 Å and 3 Se at 2.44 to 2.59 Å, and 2 As atoms have moved 0.6 to 0.8 Å off their sites.", "In DD-RSH-CAM some of the charge is in a band at a charge of +4 and +3, so those are left out.", "The defect's own relaxation in DD-RSH-CAM gained 0.06 eV at +2, 0.13 eV at +1, 1.36 eV at 0, 0.65 eV at −1 and 1.93 eV at −2. At a charge of −2 a carrier has a wide orbital, which in so small a cell gains up to 0.18 eV too much by exchange with itself, so it may be bound that much less.", "The following capture's numbers are only for information, and aren't settled, since one of its two states isn't counted as stable. At a charge of −2 the defect can capture a hole from the valence-band top, which frees 1.42 eV. Its luminescence isn't settled, since with the atoms held the charge of −1 came out below its relaxed state, so these numbers are only for information. The relaxation is −0.46 eV within the cell, and −0.42 eV with the correction for its size, which would put the emission's peak at 1.84 eV. This capture is at the level (−1/−2), 1.42 eV above the valence-band top and 0.74 eV below the conduction-band bottom. That isn't among the levels above, since the state at a charge of −1 misses being stable by 0.36 eV where it comes nearest. In that state, with one unpaired electron and 91% of the atoms' spin on one Ni, it has 3 Se at 2.37 to 2.57 Å and 2 As at 2.38 to 2.76 Å.", "At a charge of +4 and −2 at least one starting structure didn't settle, or moved atoms too far out for this cell, and is left out. Where Ni has a partly filled d or f shell, its levels are less sure, since its starting structures and spins come from semilocal functionals, and a hybrid too can misplace such a shell."]}, "run_times": ["HSE06 single point, with a search for lower states, in our DFT code, 2 runs (60 to 61 atoms): 557 to 720 s each on 8 vCPUs (AMD EPYC, Intel Xeon).", "HSE06 relaxation, with a search for lower states, in our DFT code, 12 runs (60 to 61 atoms): 720 to 5,626 s each on 8 vCPUs (AMD EPYC, Intel Xeon).", "HSE06 band edges of the host in our DFT code, 2 runs (20 atoms): 55 to 74 s each on 16 vCPUs (AMD EPYC, Intel Xeon).", "HSE06 relaxation of the host's own cell in our DFT code (20 atoms): 133 s on 8 vCPUs (Intel Xeon).", "DD-RSH-CAM single point, with a search for lower states, in our DFT code, 2 runs (60 to 61 atoms): 698 to 1,114 s each on 8 vCPUs (AMD EPYC, Intel Xeon).", "DD-RSH-CAM relaxation, with a search for lower states, in our DFT code, 12 runs (60 to 61 atoms): 760 to 24,949 s each on 8 vCPUs (AMD EPYC, Intel Xeon).", "DD-RSH-CAM band edges of the host in our DFT code, 2 runs (20 atoms): 66 to 94 s each on 16 vCPUs (AMD EPYC, Intel Xeon).", "DD-RSH-CAM relaxation of the host's own cell in our DFT code (20 atoms): 84 s on 8 vCPUs (AMD EPYC).", "DD-RSH-CAM relaxation, with a search for lower states, in our DFT code, which ended unfinished: 21,680 s on 8 vCPUs (Intel Xeon).", "HSE06 single point of a reference in our DFT code (1 atoms): 94 s on 8 vCPUs (AMD EPYC).", "r²SCAN+rVV10 single point, with a search for lower states, in our DFT code, 5 runs (60 to 61 atoms): 107 to 640 s each on 8 vCPUs (AMD EPYC, Intel Xeon).", "r²SCAN+rVV10 single point of a reference in our DFT code (1 atoms): 5 s on 8 vCPUs (AMD EPYC).", "G₀W₀ of the host in our DFT code (20 atoms): 61 s on 16 vCPUs (AMD EPYC).", "G₀W₀ of a doped supercell in our DFT code (61 atoms): 81 s on 16 vCPUs (Intel Xeon)."]}